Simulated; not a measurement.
{"formula": "PbSn3Te4", "space_group": "Cmmm", "property": "orbital make-up of the electronic states", "method": {"name": "r²SCAN+rVV10, with Löwdin's projections of the states", "program": "our DFT code", "known_error": "In our tests on 61 crystals, our DFT code and VASP agreed within 0.05 eV on a centre and 1 point on a share nine times in ten, but another choice of orbitals often changes a share by 10 to 60% of itself, and typically moves a centre by 0.1 eV, or by 0.3 for an early metal's d and 0.7 for a metal's p."}, "notes": ["Our DFT code projects the states on free atoms' orbitals, made orthogonal by Löwdin's method, and our own script averages over energy, so counts and shares are approximate.", "A shell's centre is the mean energy of the middle 80% of its filled states, over all its element's atoms, and its marks are the means around their 10% and 90% points. Its count includes its share of the bonds, so a formally empty shell has one too.", "Energies are from the valence-band top, and states are counted down to −17 eV. A shell may have gaps between its marks, so its centre is a mean and needn't be a level. Weight in a distant band can pull a mark far out, and the centre too.", "The shares of the highest filled and the lowest empty state are means over any states that are degenerate with them. Those within 0.3 eV can differ, since a flatter band nearby can outweigh that state.", "The rest of the states lies in shells that aren't named, such as most elements' outer s, or in no orbital, as between the atoms.", "These states are calculated without spin–orbit coupling, which would split Pb 6p, Sn 5p and Te 5p, and could mix or swap the make-up of the band edges.", "The remaining notes are on the crystal's structure and ground state.", "Without spin–orbit coupling, the gap in r²SCAN+rVV10 of a compound of Pb, Bi or Po can be far wider than the real one, as it is in PbTe and Bi₂Te₃.", "With spin–orbit coupling a gap in r²SCAN+rVV10 is usually too narrow, so it needn't be nearer the real one than the gap without."], "caution": "Some of these results are doubtful; see the notes after them.", "values": {"filled_shells": {"Pb 6s": {"electrons_per_atom": 1.9, "centre_eV": -8.46, "lower_mark_eV": -10.9, "upper_mark_eV": -3.0}, "Pb 6p": {"electrons_per_atom": 1.9, "centre_eV": null, "lower_mark_eV": null, "upper_mark_eV": -1.6}, "Sn 5s": {"electrons_per_atom": 1.9, "centre_eV": -6.67, "lower_mark_eV": -9.7, "upper_mark_eV": -1.4}, "Sn 5p": {"electrons_per_atom": 1.9, "centre_eV": null, "lower_mark_eV": null, "upper_mark_eV": -1.8}, "Te 5s": {"electrons_per_atom": 1.8, "centre_eV": -11.77, "lower_mark_eV": -12.7, "upper_mark_eV": -8.1}, "Te 5p": {"electrons_per_atom": 4.3, "centre_eV": -3.21, "lower_mark_eV": -6.6, "upper_mark_eV": -1.3}}, "shares_within_0.3_eV_of_the_valence_band_top_percent": {"Te 5p": 53, "Sn 5s": 31, "Sn 5p": 10, "Te 5s": 1, "Pb 6p": 1, "Pb 6s": 1, "the rest": 3}, "shares_within_0.3_eV_of_the_conduction_band_bottom_percent": {"Sn 5p": 65, "Te 5s": 14, "Pb 6p": 11, "Te 5p": 5, "Sn 5s": 1, "the rest": 4}, "shares_of_the_highest_filled_state_percent": {"Te 5p": 60, "Sn 5s": 37, "the rest": 3}, "shares_of_the_lowest_empty_state_percent": {"Sn 5p": 67, "Te 5s": 22, "Pb 6p": 6, "the rest": 4}}, "structure": {"cell": {"a": 9.016, "b": 12.749, "c": 4.507}, "sites": [["Pb", "2a", 0, 0, 0], ["Sn", "2b", 0.5, 0, 0], ["Sn", "4f", 0.25, 0.25, 0.5], ["Te", "4h", 0.2554, 0, 0.5], ["Te", "4i", 0, 0.2526, 0]], "relaxed_in": "r²SCAN+rVV10", "starting_structure": "a calculated one from the Alexandria database"}, "ground_state": {"method": "r²SCAN+rVV10", "program": "our DFT code", "energy_above_hull_meV_per_atom": 5, "magnetic_order": "none"}, "notes_on_the_results": {"notes": ["Part of Pb 6p lies far down, among the s bands, which pull its lower mark down to −11.3 eV, and can pull its centre too, which comes out at −4.18 eV, so neither is given as a value.", "Part of Sn 5p lies far down, among the s bands, which pull its lower mark down to −11.0 eV, and can pull its centre too, which comes out at −4.23 eV, so neither is given as a value.", "At the valence-band top the band is so light that few k-points lie near it, so the shares within 0.3 eV of it may be off by 10 points."]}, "run_times": {"this_property": ["Our DFT code, r²SCAN+rVV10 single point with density of states (8 atoms, 112 k-points, 768-point k-mesh for the density of states): 13 s on 16 vCPUs (AMD EPYC)."]}}